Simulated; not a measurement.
{"formula": "Rb4U3PuO12", "space_group": "C2/m", "property": "orbital make-up of the electronic states", "method": {"name": "r²SCAN+U (U = 1 eV on uranium and 1 eV on Pu), with Löwdin's projections of the states", "program": "dft", "known_error": "We haven't tested it with a U on an f shell, and without a U another choice of orbitals often changes a share by 10 to 60% of itself, and typically moves a centre by 0.1 eV, or by 0.3 for an early metal's d and 0.7 for a metal's p."}, "notes": ["The DFT code projects the states on free atoms' orbitals, made orthogonal by Löwdin's method, and our own script averages over energy, so counts and shares are approximate.", "A shell's centre is the mean energy of the middle 80% of its filled states, over all its element's atoms, and its marks are the means around their 10% and 90% points. Its count includes its share of the bonds, so a formally empty shell has one too.", "What a shell has below the lowest energy that is counted, as in the 2s bands of N, O and F, is left out, so its count can be short.", "Energies are from the valence-band top, and states are counted down to −12 eV, or −17 for Rb 4p. A shell may have gaps between its marks, so its centre is a mean and needn't be a level. Weight in a distant band can pull a mark far out, and the centre too.", "The U lowers the filled states of the shell that it acts on and raises the empty ones, so these figures depend on its size.", "In reality the 5f states of U and Pu are much changed by spin–orbit coupling and by correlation, which are left out, so their figures are only a rough guide.", "The shares of the highest filled and the lowest empty state are means over any states that are degenerate with them. Those within 0.3 eV can differ, since a flatter band nearby can outweigh that state.", "The rest of the states lies in shells that aren't named, such as most elements' outer s, or in no orbital, as between the atoms. Most metals' empty p shells aren't projected on, so their neighbours' counts and shares take in part of that weight.", "The d shells of U and Pu are wide enough to take in part of the neighbours' states, so their weight in the filled states can be too high.", "These states are calculated without spin–orbit coupling, which would split Rb 4p.", "The remaining notes are on the crystal's structure and ground state.", "The ground state's moments on uranium and plutonium are the spins alone, without the orbital moments that spin–orbit coupling brings. The real moments on uranium and plutonium, and their order, may be quite different, or they may vanish.", "In our tests on UO₂, CeO₂ and CeF₃, the gap in r²SCAN+U was about 1 to 3 eV too narrow (against the measured gaps in Chen and Kaltsoyannis, J. Phys. Chem. C 126, 11426, 2022; Lukens et al., Chemical Science, 2023; and Itoh et al., Journal of Luminescence, 2009).", "With spin–orbit coupling a gap in r²SCAN+U is usually too narrow, so it needn't be nearer the real one than the gap without.", "r²SCAN+U can choose the wrong magnetic order, or give one to a crystal that really has none.", "With a U, an order of the f orbitals can distort a crystal far more than it really does."], "caution": "The crystal's structure or ground state is in some doubt; see the notes after the results.", "values": {"filled_shells": {"Rb 4p": {"electrons_per_atom": 5.9, "centre_eV": -9.8, "lower_mark_eV": -9.9, "upper_mark_eV": -9.4}, "U 6d": {"electrons_per_atom": 1.7, "centre_eV": -3.73, "lower_mark_eV": -6.1, "upper_mark_eV": -2.6}, "U 5f": {"electrons_per_atom": 2.5, "centre_eV": -1.92, "lower_mark_eV": -3.4, "upper_mark_eV": 0.0}, "Pu 6d": {"electrons_per_atom": 1.4, "centre_eV": -3.52, "lower_mark_eV": -6.7, "upper_mark_eV": -2.3}, "Pu 5f": {"electrons_per_atom": 4.8, "centre_eV": -1.65, "lower_mark_eV": -3.3, "upper_mark_eV": -0.5}, "O 2p": {"electrons_per_atom": 4.7, "centre_eV": -2.71, "lower_mark_eV": -4.2, "upper_mark_eV": -1.5}}, "shares_within_0.3_eV_of_the_valence_band_top_percent": {"U 5f": 99, "the rest": 1}, "shares_within_0.3_eV_of_the_conduction_band_bottom_percent": {"U 5f": 65, "Pu 5f": 31, "O 2p": 2, "the rest": 1}, "shares_of_the_highest_filled_state_percent": {"U 5f": 99, "the rest": 1}, "shares_of_the_lowest_empty_state_percent": {"U 5f": 98, "Pu 5f": 2}}, "structure": {"cell": {"a": 8.684, "b": 12.26, "c": 7.511, "beta": 125.1}, "sites": [["Rb", "2a", 0, 0, 0], ["Rb", "2b", 0, 0.5, 0], ["Rb", "4f", 0.25, 0.25, 0.5], ["U", "2c", 0, 0, 0.5], ["U", "4e", 0.25, 0.25, 0], ["Pu", "2d", 0, 0.5, 0.5], ["O", "4g", 0, 0.2505, 0], ["O", "4i", 0.2358, 0, 0.4969], ["O", "8j", 0.1219, 0.1218, 0.7426], ["O", "8j", 0.1312, 0.3721, 0.7591]], "relaxed_in": "r²SCAN+U (U = 1 eV on uranium and 1 eV on Pu)", "starting_structure": "a calculated one from the Alexandria database"}, "ground_state": {"method": "r²SCAN+U", "program": "dft", "energy_above_hull_meV_per_atom": 29, "magnetic_order": "antiferromagnetic"}, "notes_on_the_results": {"notes": ["The highest energy at which Rb 4p holds most of the states is −9.61 eV, and the next band begins 4.45 eV above that.", "The remaining notes are on the crystal's structure and ground state.", "The crystal's structure is within 0.1 Å of space group I4/mmm.", "The crystal's relaxation began in space group Im-3m with 20 atoms in the primitive cell, and didn't keep that symmetry.", "The electrons with a U may settle in several states, and this is the lowest that a search found in this cell.", "The ground state's band edges weren't searched for again with spin–orbit coupling, so its gap with that may be too wide."]}, "run_times": {"this_property": ["r²SCAN+U single point with density of states (40 atoms, 3×3×3 k-mesh, 7×7×7 k-mesh for the density of states, spin-polarised): 5.7 min on 16 vCPUs (Intel Xeon)."]}}